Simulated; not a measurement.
{"formula": "Ru2VGe", "space_group": "Fm-3m", "property": "a calculation that gave no result", "of": "relaxed structure and ground state", "method": {"name": "MS2", "program": "VASP 6.6.1", "in_general": "The crystal is relaxed with density functional theory in VASP, a plane-wave PAW code, using MS2, a meta-GGA functional, with spin. DFT starts from a learned potential's guess (PET-MAD or PET-OMat) where that lies near the starting structure, and from the starting structure too where the guess goes far. A few collinear magnetic orders are tried wherever a moment survives, and the relaxation keeps the starting symmetry unless such an order lowers it. All this is at 0 K, for perfectly ordered crystals, without zero-point energy, spin–orbit coupling, a Hubbard U or long-range dispersion forces. VASP gives the energies, forces and stresses, and our own optimiser moves the atoms and the cell, with the stress corrected for the finite cutoff. In our tests, runs on one structure settled in states up to 0.17 eV per atom apart, and volumes were up to 8% too small."}, "notes": ["Its times may leave out other runs that it had begun."], "structure": {"relaxed_in": null, "starting_structure": "a calculated one from the Materials Project", "before_relaxation": {"space_group": "Fm-3m", "cell": {"a": 5.99}, "sites": [["Ru", "8c", 0.25, 0.25, 0.25], ["V", "4a", 0, 0, 0], ["Ge", "4b", 0.5, 0.5, 0.5]]}}, "notes_on_the_results": {"notes": ["The electrons settled in another state when the bands were calculated."]}, "run_times": {"this_calculation": ["The learned potential PET-OMat, first guess at the structure, which DFT may not use (4 atoms): 8 s on 4 vCPUs (Intel Xeon).", "VASP, MS2 single point, 6 runs (light settings): from 54 s (4 atoms, 432 k-points) to 7.5 min (8 atoms, 256 k-points, spin-polarised) on 4 vCPUs (Intel Xeon), summing to 19 min.", "VASP, MS2 single point, 4 runs (spin-polarised): from 7.2 min (8 atoms, 490 k-points) to 76 min (16 atoms, 245 k-points) on 16 vCPUs, summing to 2.1 h.", "The learned potential PET-OMat, finite-difference Hessian to precondition DFT's relaxation, 4 runs: from 10 s to 15 s (both of those: 4 atoms) on 4 vCPUs (AMD EPYC), summing to 47 s.", "VASP, MS2 relaxation, 3 runs (spin-polarised): from 4.8 min (4 atoms, 7×7×7 k-mesh, 3 steps) to 29 min (8 atoms, 490 k-points, 4 steps) on 16 vCPUs (AMD EPYC), summing to 44 min.", "VASP, MS2 relaxation (16 atoms, 245 k-points, spin-polarised, 3 steps): 81 min on 32 vCPUs (Intel Xeon).", "VASP, MS2 single point with band energies, 3 runs (16 atoms, 245 k-points, bands at 70 k-points, spin-polarised): 37 to 49 min each on 16 vCPUs, summing to 2.2 h.", "Together these used 125 vCPU-hours."]}}